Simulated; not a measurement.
{"formula": "K4NaU3O12", "space_group": "Im-3m", "property": "optical response and colour of a metal", "method": {"name": "r²SCAN", "program": "dft", "known_error": "In our tests on 21 metals, its reflectance near 633 nm missed the measured one by 4 percentage points in the median, but by 19 to 28 in copper, TiN and AuAl₂, and in an earlier test by 38 in VN."}, "notes": ["The spectrum is that of independent particles, without local fields or spin–orbit coupling. The free electrons' damping isn't calculated, but taken as 0.1 eV. The transitions between bands are smeared by 0.1 eV, and their lifetimes, which would smooth peaks and dips, are left out.", "A reflectance is a flat surface's at normal incidence, and the colour is that of its mirror reflection in daylight. They and ε are means over polarisations. The film is free-standing and has that mean ε, and the sunlight is AM1.5G. The sphere is far smaller than the wavelength, and a value for a range is a mean over photon energy.", "These are the figures of the magnetic order that is given, and can change much with that order. The plasma energy and colour can be far off if the moments are false. Correlation, which makes the electrons of a narrow f band heavier, is left out, so the real plasma energies are probably lower. r²SCAN misplaces the f levels of uranium, so the transitions from or to them are unreliable.", "The lowest plasmon is taken as the first energy at which ε₁ rises through zero with an ε₂ under 2, or under 5 if that zero is sharp.", "The remaining notes are on the crystal's structure and ground state.", "Without a U, r²SCAN can turn an insulating oxide or halide with moments into a metal.", "r²SCAN can give a metal moments that are too large, or that the real one lacks, and can choose the wrong order."], "caution": "The crystal's structure or ground state is in some doubt; see the notes after the results.", "values": {"unscreened_plasma_energy_of_free_electrons_eV": 0.53, "lowest_plasmon_eV": null, "interband_onset_eV": null, "reflectance_percent": {"450 nm": 16, "550 nm": 15, "633 nm": 12, "650 nm": 12}, "permittivity_at_633_nm": {"ε1": 4.4, "ε2": 0.16}, "interband_ε2": {"0.5 eV": 5.8, "0.75 eV": 1.7, "1 eV": 0.87, "1.25 eV": 0.48, "1.5 eV": 0.27, "2 eV": 0.14, "3 eV": 1.7, "5 eV": 2.0}, "colour_CIELAB": {"L*": 44, "a*": 0, "b*": -4, "C*": 4}, "sunlight_absorbed_by_an_opaque_piece_percent": 88, "daylight_through_a_10_nm_film_percent": 91, "absorption_of_a_small_sphere_in_water_um2_per_um3": {"400 to 700 nm": 2.3, "700 to 1350 nm": 1.4}, "mean_interband_ε2_from_800_to_2500_nm": 1.4}, "structure": {"cell": {"a": 8.639}, "sites": [["K", "8c", 0.25, 0.25, 0.25], ["Na", "2a", 0, 0, 0], ["U", "6b", 0, 0.5, 0.5], ["O", "12d", 0.25, 0, 0.5], ["O", "12e", 0.2801, 0, 0]], "relaxed_in": "r²SCAN", "starting_structure": "a calculated one from the Alexandria database"}, "ground_state": {"method": "r²SCAN", "program": "dft", "energy_above_hull_meV_per_atom": 24, "magnetic_order": "ferromagnetic", "kind_of_order_is_decided_in_this_method": false}, "notes_on_the_results": {"notes": ["The mean ε₁ first rises through zero at 0.58 eV, but with an ε₂ of 4.0 that is too damped to count as a plasmon. With such a loss a zero counts only if its width is under a fifth of its energy, and this one's width is more than that energy. The mean ε has no plasmon up to 24 eV.", "Up to 8 eV, the mean ε₂ of the transitions between bands has local peaks of 0.94 at 2.4 eV, 3.2 at 3.5 eV, 3.3 at 5.4 eV and 2.8 at 7.2 eV. It is already over 1 at 0.3 eV, the lowest energy that is looked at, so no onset is given. But it falls under 1 higher up. Counting only energies below 5 eV, it stays there longest from 0.98 eV, and that stretch ends at 2.88 eV.", "Between 0.5 and 5 eV, a small sphere of it in water absorbs with its most prominent peak at 0.60 eV, where its cross-section for each volume is 8.8 μm² per μm³ and ε is 0.12 + 3.6i. By 5 eV that cross-section has risen further, to 16. The sphere's plasmon needs ε₁ near −3.5 and a small ε₂.", "The remaining notes are on the crystal's structure and ground state.", "The magnetic order is undecided, since the lowest states are too close to rank with confidence.", "The ground state's Fermi level lies less than 0.1 eV below a gap of about 2.3 eV, with 1 hole between them for every 20 atoms. A functional without exact exchange, or a high symmetry, can spread out a carrier that the real crystal traps.", "The moments vanish in a run with spin–orbit coupling, so the magnetic order that is given may exist only without it."]}, "run_times": {"this_property": ["r²SCAN single point with independent-particle optics (20 atoms, 7×7×7 k-mesh, 133 empty bands, k·p interpolation between the k-points, spin-polarised): 15 min on 16 vCPUs (Intel Xeon)."]}}